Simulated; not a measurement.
{"series": "On chlorinated monoclinic HfO₂(-111), with 9.2 Cl per nm², one Hf atom takes one dmae after another", "what_changes": "their number", "about": "These values are gathered from the members' own records, and the series may have further members that aren't given here. A pair of members is compared in the methods that have both. The methods disagree on it if two put it in opposite orders, each by more than any stated margin, and it's otherwise too close to tell if one is within that margin. Signs are counted likewise. A percentage is null where the mean size is within the margin. Agreement between methods doesn't show that they're right.", "quantities": [{"quantity": "the energy to take up the last ligand from its acid, in eV", "methods_and_checks": ["A model of a step in thermal atomic layer etching. Materials and reagents are varied systematically, so this pair needn't be a known or workable etch. Each value is the energy of its equation's right side less the left, so a large positive one is a very unfavourable step. What isn't in square brackets is a gas. Each gas is the one written molecule, though some would condense or form dimers, as those of Al and Ga do strongly. Plane-wave PAW DFT, with no zero-point terms. Learned potentials proposed the structures, r²SCAN+rVV10 converged them, and any other method is a single point on those. RPBE has no dispersion term, so can put a state that dispersion binds, as it does a large adsorbed molecule, far too high. This sort missed our check against the temperatures at which chlorosilanes and TiCl₄ begin to etch fluoride powders, which tests only an order. Over 17 cases, the energy of an atom's whole removal from one flat face in r²SCAN+rVV10 put 28 of 38 like pairs (74%) in the measured order, where the mark was 75% and chance gives 50%. Those cases rest on seven slabs, and no other ligand or sort of surface was tested. With two or more ligands on the atom, one search alone can miss a far lower form. "], "members": [{"member": "1", "note": "[surface] + Hdmae → [Hf with 1 dmae] + HCl. It starts from a rebuilt surface, 0.76 eV below the prepared one in r²SCAN+rVV10, in which the Hf atom has already come out onto the surface, 3.2 Å from its site, and has 5 Cl and 1 O as neighbours. Some O and Cl have also changed sites. dmae is 2-dimethylaminoethoxide. Its own record lists a doubt.", "r²SCAN+rVV10": -0.87, "HSE06-D3(BJ)": -0.76, "rev-vdW-DF2": -0.75, "ωB97M-V": -1.03}, {"member": "2", "note": "[Hf with 1 dmae] + Hdmae → [Hf with 2 dmae] + HCl. It starts from a rebuilt surface, 0.76 eV below the prepared one in r²SCAN+rVV10, in which the Hf atom has already come out onto the surface, 3.2 Å from its site, and has 5 Cl and 1 O as neighbours. Some O and Cl have also changed sites. dmae is 2-dimethylaminoethoxide. Its own record lists a doubt.", "HSE06-D3(BJ)": -0.18, "rev-vdW-DF2": -0.24, "ωB97M-V": -0.3}, {"member": "3", "note": "[Hf with 2 dmae] + Hdmae → [Hf with 3 dmae] + HCl. It starts from a rebuilt surface, 0.76 eV below the prepared one in r²SCAN+rVV10, in which the Hf atom has already come out onto the surface, 3.2 Å from its site, and has 5 Cl and 1 O as neighbours. Some O and Cl have also changed sites. dmae is 2-dimethylaminoethoxide. Its own record lists a doubt.", "r²SCAN+rVV10": 0.0, "HSE06-D3(BJ)": 0.04, "rev-vdW-DF2": 0.0, "RPBE": 0.6, "ωB97M-V": -0.07}]}, {"quantity": "the energy for the atom to leave with its ligands, in eV", "methods_and_checks": ["A model of a step in thermal atomic layer etching. Materials and reagents are varied systematically, so this pair needn't be a known or workable etch. Each value is the energy of its equation's right side less the left, so a large positive one is a very unfavourable step. What isn't in square brackets is a gas. Each gas is the one written molecule, though some would condense or form dimers, as those of Al and Ga do strongly. Plane-wave PAW DFT, with no zero-point terms. Learned potentials proposed the structures, r²SCAN+rVV10 converged them, and any other method is a single point on those. RPBE has no dispersion term, so can put a state that dispersion binds, as it does a large adsorbed molecule, far too high. This sort missed our check against the temperatures at which chlorosilanes and TiCl₄ begin to etch fluoride powders, which tests only an order. Over 17 cases, the energy of an atom's whole removal from one flat face in r²SCAN+rVV10 put 28 of 38 like pairs (74%) in the measured order, where the mark was 75% and chance gives 50%. Those cases rest on seven slabs, and no other ligand or sort of surface was tested. With two or more ligands on the atom, one search alone can miss a far lower form. "], "members": [{"member": "1", "note": "[Hf with 1 dmae] → [vacancy] + HfCl₃(dmae). It starts from a rebuilt surface, 0.76 eV below the prepared one in r²SCAN+rVV10, in which the Hf atom has already come out onto the surface, 3.2 Å from its site, and has 5 Cl and 1 O as neighbours. Some O and Cl have also changed sites. Around the vacancy, 1 of the surface's own O has changed site. That state's energy includes this, on which the methods can differ much. Its own record lists a doubt.", "r²SCAN+rVV10": 2.58, "HSE06-D3(BJ)": 2.82, "rev-vdW-DF2": 2.12, "RPBE": -0.22, "ωB97M-V": 2.91}, {"member": "2", "note": "[Hf with 2 dmae] → [vacancy] + HfCl₂(dmae)₂. It starts from a rebuilt surface, 0.76 eV below the prepared one in r²SCAN+rVV10, in which the Hf atom has already come out onto the surface, 3.2 Å from its site, and has 5 Cl and 1 O as neighbours. Some O and Cl have also changed sites. Around the vacancy, 1 of the surface's own O has changed site. That state's energy includes this, on which the methods can differ much. Its own record lists a doubt.", "r²SCAN+rVV10": 2.58, "HSE06-D3(BJ)": 2.85, "rev-vdW-DF2": 2.16, "ωB97M-V": 2.89}, {"member": "3", "note": "[Hf with 3 dmae] → [vacancy] + HfCl(dmae)₃. It starts from a rebuilt surface, 0.76 eV below the prepared one in r²SCAN+rVV10, in which the Hf atom has already come out onto the surface, 3.2 Å from its site, and has 5 Cl and 1 O as neighbours. Some O and Cl have also changed sites. Around the vacancy, 1 of the surface's own O has changed site. That state's energy includes this, on which the methods can differ much. Its own record lists a doubt.", "r²SCAN+rVV10": 2.77, "HSE06-D3(BJ)": 3.12, "rev-vdW-DF2": 2.37, "RPBE": 0.07, "ωB97M-V": 3.09}]}, {"quantity": "the energy of the whole removal from this site, in eV", "methods_and_checks": ["A model of a step in thermal atomic layer etching. Materials and reagents are varied systematically, so this pair needn't be a known or workable etch. Each value is the energy of its equation's right side less the left, so a large positive one is a very unfavourable step. What isn't in square brackets is a gas. Each gas is the one written molecule, though some would condense or form dimers, as those of Al and Ga do strongly. Plane-wave PAW DFT, with no zero-point terms. Learned potentials proposed the structures, r²SCAN+rVV10 converged them, and any other method is a single point on those. RPBE has no dispersion term, so can put a state that dispersion binds, as it does a large adsorbed molecule, far too high. This sort missed our check against the temperatures at which chlorosilanes and TiCl₄ begin to etch fluoride powders, which tests only an order. Over 17 cases, the energy of an atom's whole removal from one flat face in r²SCAN+rVV10 put 28 of 38 like pairs (74%) in the measured order, where the mark was 75% and chance gives 50%. Those cases rest on seven slabs, and no other ligand or sort of surface was tested. With two or more ligands on the atom, one search alone can miss a far lower form. "], "members": [{"member": "1", "note": "[surface] + Hdmae → [vacancy] + HfCl₃(dmae) + HCl. It starts from a rebuilt surface, 0.76 eV below the prepared one in r²SCAN+rVV10, in which the Hf atom has already come out onto the surface, 3.2 Å from its site, and has 5 Cl and 1 O as neighbours. Some O and Cl have also changed sites. Around the vacancy, 1 of the surface's own O has changed site. That state's energy includes this, on which the methods can differ much. Its own record lists a doubt.", "r²SCAN+rVV10": 1.71, "HSE06-D3(BJ)": 2.06, "rev-vdW-DF2": 1.37, "RPBE": -0.01, "ωB97M-V": 1.88}, {"member": "2", "note": "[surface] + 2 Hdmae → [vacancy] + HfCl₂(dmae)₂ + 2 HCl. It starts from a rebuilt surface, 0.76 eV below the prepared one in r²SCAN+rVV10, in which the Hf atom has already come out onto the surface, 3.2 Å from its site, and has 5 Cl and 1 O as neighbours. Some O and Cl have also changed sites. Around the vacancy, 1 of the surface's own O has changed site. That state's energy includes this, on which the methods can differ much. Its own record lists a doubt.", "r²SCAN+rVV10": 1.46, "HSE06-D3(BJ)": 1.9, "rev-vdW-DF2": 1.16, "RPBE": 0.3, "ωB97M-V": 1.56}, {"member": "3", "note": "[surface] + 3 Hdmae → [vacancy] + HfCl(dmae)₃ + 3 HCl. It starts from a rebuilt surface, 0.76 eV below the prepared one in r²SCAN+rVV10, in which the Hf atom has already come out onto the surface, 3.2 Å from its site, and has 5 Cl and 1 O as neighbours. Some O and Cl have also changed sites. Around the vacancy, 1 of the surface's own O has changed site. That state's energy includes this, on which the methods can differ much. Its own record lists a doubt.", "r²SCAN+rVV10": 1.65, "HSE06-D3(BJ)": 2.22, "rev-vdW-DF2": 1.37, "RPBE": 1.13, "ωB97M-V": 1.69}], "agreement": {"margin": 0.03, "all methods but RPBE": {"on_each_member's_sign": {"agree": 3, "disagree": 0}, "on_each_pair's_order": {"agree": 2, "disagree": 1}}, "all methods": {"on_each_member's_sign": {"agree": 2, "disagree": 0, "too_close_to_tell": 1}, "on_each_pair's_order": {"agree": 1, "disagree": 2}}, "HSE06-D3(BJ) against r²SCAN+rVV10": {"on_each_member's_sign": {"agree": 3, "disagree": 0}, "on_each_pair's_order": {"agree": 2, "disagree": 1}, "mean_difference": 0.453, "mean_absolute_difference_as_percent_of_the_mean_size": 28.2, "mean_absolute_difference_in_changes_between_members_as_percent_of_their_mean_size": 88.0}, "rev-vdW-DF2 against r²SCAN+rVV10": {"on_each_member's_sign": {"agree": 3, "disagree": 0}, "on_each_pair's_order": {"agree": 2, "disagree": 0, "too_close_to_tell": 1}, "mean_difference": -0.307, "mean_absolute_difference_as_percent_of_the_mean_size": 19.1, "mean_absolute_difference_in_changes_between_members_as_percent_of_their_mean_size": 24.0}, "ωB97M-V against r²SCAN+rVV10": {"on_each_member's_sign": {"agree": 3, "disagree": 0}, "on_each_pair's_order": {"agree": 3, "disagree": 0}, "mean_difference": 0.103, "mean_absolute_difference_as_percent_of_the_mean_size": 6.4, "mean_absolute_difference_in_changes_between_members_as_percent_of_their_mean_size": 52.0}, "RPBE against r²SCAN+rVV10": {"on_each_member's_sign": {"agree": 2, "disagree": 0, "too_close_to_tell": 1}, "on_each_pair's_order": {"agree": 1, "disagree": 2}, "mean_difference": -1.13, "mean_absolute_difference_as_percent_of_the_mean_size": 70.5, "mean_absolute_difference_in_changes_between_members_as_percent_of_their_mean_size": 480.0}}}]}